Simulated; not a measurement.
{"formula": "RaFeRuO6", "space_group": "P312", "property": "orbital make-up of the electronic states", "method": {"name": "r²SCAN+U (U = 2.5 eV on Fe), with Löwdin's projections of the states", "program": "our DFT code", "known_error": "In our tests on eleven compounds of Cr to Ni, VASP's U, which acts on other orbitals than our DFT code's, gave the d states 1 to 9 points more of the valence edge, in one made the lowest empty state another band's, and moved the d states' centre up by up to 0.4 eV and the anion's p down by up to 0.6 in the five where those were compared, while another choice of orbitals often changes a share by 10 to 60% of itself."}, "notes": ["Our DFT code projects the states on free atoms' orbitals, made orthogonal by Löwdin's method, and our own script averages over energy, so counts and shares are approximate.", "A shell's centre is the mean energy of the middle 80% of its filled states, over all its element's atoms, and its marks are the means around their 10% and 90% points. Its count includes its share of the bonds, so a formally empty shell has one too.", "What a shell has below the lowest energy that is counted, as in the 2s bands of N, O and F, is left out, so its count can be short.", "Energies are from the valence-band top, and states are counted down to −12 eV. A shell may have gaps between its marks, so its centre is a mean and needn't be a level. Weight in a distant band can pull a mark far out, and the centre too.", "The U lowers the filled states of the shell that it acts on and raises the empty ones, so these figures depend on its size.", "The shares of the highest filled and the lowest empty state are means over any states that are degenerate with them. Those within 0.3 eV can differ, since a flatter band nearby can outweigh that state.", "The rest of the states lies in shells that aren't named, such as most elements' outer s, or in no orbital, as between the atoms. Most metals' empty p shells aren't projected on, so their neighbours' counts and shares take in part of that weight.", "The empty d shell of Ra is projected on for the shares, and not for the counts.", "The d shell of Ra is wide enough to take in part of the neighbours' states, so its weight in the filled states can be too high.", "The values leave out spin–orbit coupling.", "The remaining notes are on the crystal's structure and ground state.", "Nearly all the compounds of Ra from which the hull is built are copies of like elements' compounds, so a missing competing phase is likelier than usual.", "The magnetic orders were compared without spin–orbit coupling, which is strong on Ru, and can change which is lowest.", "r²SCAN+U can choose the wrong magnetic order, or give one to a crystal that really has none."], "caution": "The crystal's structure or ground state is in some doubt; see the notes after the results.", "structure": {"cell": {"a": 5.105, "c": 5.864}, "sites": [["Ra", "1a", 0, 0, 0], ["Fe", "1d", "1/3", "2/3", 0.5], ["Ru", "1f", "2/3", "1/3", 0.5], ["O", "6l", 0.0114, 0.3945, 0.6796]], "relaxed_in": "r²SCAN+U (U = 2.5 eV on Fe)", "starting_structure": "a guess, made by putting other elements into another crystal's structure, with its cell estimated from like compounds, by learned potentials and a fit to DFT's volumes"}, "values": {"filled_shells": {"Fe 3d": {"electrons_per_atom": 5.7, "centre_eV": -5.94, "lower_mark_eV": -7.4, "upper_mark_eV": -2.5}, "Ru 4d": {"electrons_per_atom": 5.5, "centre_eV": -4.49, "lower_mark_eV": -6.6, "upper_mark_eV": -0.7}, "O 2p": {"electrons_per_atom": 4.9, "centre_eV": -3.47, "lower_mark_eV": -6.4, "upper_mark_eV": -1.5}}, "shares_within_0.3_eV_of_the_valence_band_top_percent": {"O 2p": 57, "Ru 4d": 35, "Fe 3d": 5, "Ra 6d": 1, "the rest": 2}, "shares_within_0.3_eV_of_the_conduction_band_bottom_percent": {"O 2p": 50, "Fe 3d": 22, "Ru 4d": 21, "Ra 6d": 2, "the rest": 4}, "shares_of_the_highest_filled_state_percent": {"O 2p": 61, "Ru 4d": 36, "Ra 6d": 1, "the rest": 2}, "shares_of_the_lowest_empty_state_percent": {"O 2p": 53, "Fe 3d": 24, "Ru 4d": 16, "Ra 6d": 3, "the rest": 4}}, "ground_state": {"method": "r²SCAN+U", "program": "our DFT code", "energy_above_hull_meV_per_atom": 78, "magnetic_order": "antiferromagnetic"}, "notes_on_the_results": {"notes": ["The remaining notes are on the crystal's structure and ground state.", "The electrons with a U may settle in several states, and this is the lowest that a search found in this cell.", "The crystal has moments on Ru, which has no U, and in our tests on such compounds the gap in r²SCAN+U was typically a third of HSE06's."]}, "run_times": {"this_property": ["Our DFT code, r²SCAN+U single point with density of states, 2 runs (18 atoms, 147 k-points, 845-point k-mesh for the density of states, spin-polarised): 61 to 70 s each on 16 vCPUs.", "Of these, the runs added for the analysis of the shells (methods run: r²SCAN+U) used 19 vCPU-minutes.", "Of these, the runs added for the analysis of the band edges (methods run: r²SCAN+U) used 16 vCPU-minutes.", "A calculation may also rest on runs that weren't added for it."]}}